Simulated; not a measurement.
{"title": "Diffusion of H through RuO₂, as an interstitial", "series": ["H in conducting borides, oxides and phosphides, between the sites", "Light impurities in RuO₂, between the sites"], "method": "Plane-wave PAW DFT in VASP 6.6.1, in a neutral periodic cell of the ideal crystal, of fixed size, with no spin–orbit coupling. The supercells have no spin, though PBEsol tested the guest's main structures for a moment. The learned potentials PET-MAD-S 1.6 and PET-OMat-S 1.0 proposed structures and shaped the optimiser's steps, and give none of the values. r²SCAN relaxed them with quicker settings: a coarse 2×2×2 k-mesh, a smearing of 0.2 eV, a cutoff of 400 eV, and softer PAW datasets, some with fewer semicore shells. Those also gave the guest's force constants, by central differences with the host held still. Its final energies are single points at 500 eV, with the recommended or harder datasets, on a 5×5×5 mesh in the coarse mesh's density (Harris's energy), extrapolated from a smearing of 0.1 eV to none. For those each structure was given any symmetry that it had within 0.1 Å, and stretched to those datasets' lattice, which was relaxed at 800 eV. r²SCAN+rVV10, PBEsol and RPBE gave single points at those structures on the coarse mesh, stretched to each one's own lattice (for r²SCAN+rVV10 only to first order, by the pressure), and take r²SCAN's correction for the mesh and its force constants. Each relaxed its own gases and elements.", "search": "Between them the potentials found 15 forms and tried 63 paths. r²SCAN's runs on those that could matter numbered 11 for single points, 1 for relaxations and 2 for searches for saddles. Each new saddle that converged was followed down to its ends. Twenty random cases were searched again, harder and from another seed but with the same potentials. They gave no path that was over 0.02 eV (1%) lower. The guest may push out a host atom that stays near, but the crystal has no other defect. In a real film, grain boundaries are often much faster than the lattice.", "definitions": "A migration barrier is the highest saddle of the lowest path found on which the guest can travel without end in those directions, over its lowest form. Directions are on the conventional cell's three axes. The diffusivity is a lone interstitial's, from harmonic transition-state theory for each hop found, summed over the crystal's network of them. It counts only the guest's own vibrations, and leaves out the host's, tunnelling, recrossing, expansion, melting and changes of phase. The theory fails where a barrier is under a few kT, and an error of 0.1 eV is 0.75 decades at 400 °C. The activation energy and D₀ are those of the tangent to ln D against 1/kT. The permeability is the interstitials' steady flux times a film's thickness, with 1 bar of each named gas on one side and no guest on the other. It assumes a dilute solution, surfaces in equilibrium with the gases, and that no compound of the guest forms, so under a reactive gas it's only a coefficient, to be scaled down to the guest's real activity. A relaxation volume is the defect's swelling of the crystal at a fixed shape: the rise in the cell's pressure times its volume, over the bulk modulus for an even scaling of the perfect crystal. A free crystal's can differ much where the crystal is anisotropic or its atoms shift under pressure, and a small one even in sign. The strain energy is roughly what the even swelling would release, and hasn't been taken off.", "known_errors": "The main method was set against measurements of hydrogen in compounds: 1 of its activation energies was off by 22% (0.10 eV too high). That had too few cases for a verdict. Any other quantity here is unchecked. In tests, a still finer mesh moved barriers by up to 0.04 eV (3%) in eight cases, harder datasets at 600 eV by up to 0.01 eV (1%) in six, and a self-consistent density by as much in five. The fine mesh's own correction can be 0.2 eV (about 10%), so the path that the coarse one chose may not be quite the lowest. The cell's size wasn't tested. Relaxation volumes come from the coarse mesh, and were up to 12% off for five interstitials, and probably about 20% for copper's vacancy, though one doubtful test gave 50%. A hop that seemed to lie well under the highest had only one single point, which can miss its top.", "doubts": ["In tests with spin in another program, r²SCAN gave this crystal moments, alone or around a vacancy, which are probably an error of that functional. These runs leave them out."], "host": {"name": "RuO₂", "structure": "rutile", "space_group": "P4_2/mnm (136)", "r²SCAN lattice constants, Å": [4.482, 4.482, 3.11], "r²SCAN bulk modulus, under a uniform stretch with no relaxation, GPa": 290, "supercell": "144 sites, about 13 Å or more from their images", "formation energy, eV per atom": {"r²SCAN": -1.17, "r²SCAN+rVV10": -1.22, "PBEsol": -1.11, "RPBE": -0.84}, "r²SCAN mean Bader charges, e": {"Ru": 1.82, "O": -0.91}}, "traps": "In r²SCAN, the O vacancy binds this guest by 1.11 eV. In r²SCAN, the Ru vacancy binds this guest by 1.33 eV. Such traps lower the effective diffusivity, but not the steady permeation by interstitials.", "values": {"migration barrier along [0 0 1], eV": {"static": {"r²SCAN": 0.9, "r²SCAN+rVV10": 0.89, "PBEsol": 0.76, "RPBE": 0.87}, "with zero-point energies": {"r²SCAN": 0.75, "r²SCAN+rVV10": 0.74, "PBEsol": 0.61, "RPBE": 0.72}}, "migration barrier in all three dimensions, eV": {"static": {"r²SCAN": 1.29, "r²SCAN+rVV10": 1.3, "PBEsol": 1.27, "RPBE": 1.21}, "with zero-point energies": {"r²SCAN": 1.23, "r²SCAN+rVV10": 1.24, "PBEsol": 1.21, "RPBE": 1.16}}, "agreement": "r²SCAN, r²SCAN+rVV10, PBEsol and RPBE put the lowest static barrier from 0.76 to 0.90 eV, a spread of 16% of r²SCAN's value.", "diffusivity in the fastest direction": {"direction, in r²SCAN at 400 °C": "along [0 0 1]", "log₁₀ D, with D in m²/s": {"100 °C": {"r²SCAN": -16.6, "r²SCAN+rVV10": -16.4, "PBEsol": -14.7, "RPBE": -16.2}, "400 °C": {"r²SCAN": -11.9, "r²SCAN+rVV10": -11.8, "PBEsol": -10.8, "RPBE": -11.6}, "800 °C": {"r²SCAN": -9.6, "r²SCAN+rVV10": -9.6, "PBEsol": -9.0, "RPBE": -9.5}}, "activation energy at 400 °C, eV": {"r²SCAN": 0.79, "r²SCAN+rVV10": 0.78, "PBEsol": 0.65, "RPBE": 0.76}, "log₁₀ D₀ at 400 °C, with D₀ in m²/s": {"r²SCAN": -5.9, "r²SCAN+rVV10": -5.9, "PBEsol": -5.9, "RPBE": -5.9}}, "diffusivity in the slowest direction": {"direction, in r²SCAN at 400 °C": "within the (0 0 1) plane", "log₁₀ D, with D in m²/s": {"100 °C": {"r²SCAN": -23.0, "r²SCAN+rVV10": -23.2, "PBEsol": -22.8, "RPBE": -22.1}, "400 °C": {"r²SCAN": -15.5, "r²SCAN+rVV10": -15.5, "PBEsol": -15.3, "RPBE": -14.9}, "800 °C": {"r²SCAN": -11.9, "r²SCAN+rVV10": -12.0, "PBEsol": -11.9, "RPBE": -11.6}}, "activation energy at 400 °C, eV": {"r²SCAN": 1.26, "r²SCAN+rVV10": 1.27, "PBEsol": 1.24, "RPBE": 1.19}, "log₁₀ D₀ at 400 °C, with D₀ in m²/s": {"r²SCAN": -6.0, "r²SCAN+rVV10": -6.0, "PBEsol": -6.0, "RPBE": -6.0}}, "r²SCAN's diffusivity of deuterium over that of H": {"100 °C": 0.24, "400 °C": 0.42, "800 °C": 0.55}, "log₁₀ of the permeability in the fastest direction, in atoms m⁻¹ s⁻¹": {"under H₂": {"100 °C": {"r²SCAN": 10.7, "r²SCAN+rVV10": 10.9, "PBEsol": 11.8, "RPBE": 8.2}, "400 °C": {"r²SCAN": 14.6, "r²SCAN+rVV10": 14.8, "PBEsol": 15.2, "RPBE": 13.2}, "800 °C": {"r²SCAN": 16.5, "r²SCAN+rVV10": 16.6, "PBEsol": 16.9, "RPBE": 15.6}}}}, "the lowest form, in r²SCAN": {"form": "The guest lies 1.22 Å from the nearest site, which is one of O.", "guest's nearest atoms' distances, Å": {"O": [0.99]}, "guest's Bader charge, e": 0.65, "guest's Bader volume, Å³": 1.3, "quanta of the guest's vibrations, meV": [107, 129, 408], "relaxation volume, Å³": 3.5, "strain energy of the fixed cell, eV": 0.01, "atoms around the guest (x y z from it, Å)": "O 0.64 -0.75 0.00; O -0.94 1.77 0.00; O -1.50 -0.46 1.57; O -1.50 -0.46 -1.57; Ru 2.27 0.52 0.00; Ru -2.37 0.43 0.00; O 1.33 1.34 1.55; O 1.33 1.34 -1.55; Ru -0.13 -1.84 1.60; Ru -0.13 -1.84 -1.60; O -0.97 -2.69 0.00; Ru -0.08 2.68 1.56; Ru -0.08 2.68 -1.56; O 0.77 -0.94 3.12; O 0.77 -0.94 -3.12; O 3.04 -0.43 1.55; O 3.04 -0.43 -1.55"}, "the highest saddle for travel along [0 0 1], in r²SCAN": {"on a hop in which": "the guest moves 1.68 Å", "form": "The guest lies 1.4 Å from the nearest site, which is one of O.", "guest's nearest atoms' distances, Å": {"O": [1.2, 1.31]}, "guest's Bader charge, e": 0.61, "guest's Bader volume, Å³": 1.1, "quanta of the guest's vibrations across the path, meV": [151, 194], "relaxation volume, Å³": 3.0, "strain energy of the fixed cell, eV": 0.01, "atoms around the guest (x y z from it, Å)": "O 0.17 -0.95 -0.72; O 0.58 0.95 0.68; Ru 1.78 0.30 -0.87; O -2.03 -0.64 0.77; Ru -0.67 -2.03 0.80; O -1.53 1.64 -0.81; O 0.25 -1.15 2.33; O 2.53 -0.61 0.73; Ru -0.67 2.52 0.74; O 0.80 1.14 -2.38; Ru 1.62 0.21 2.30; Ru -2.90 0.26 -0.80; Ru -0.65 -1.95 -2.36; O -2.02 -0.60 -2.36; O -1.52 1.64 2.31; O -1.51 -2.84 -0.80; O 0.25 3.36 -0.80; Ru -0.61 2.48 -2.37"}, "the highest saddle for travel in all three dimensions, in r²SCAN": {"on a hop in which": "the guest moves 2.43 Å", "form": "The guest lies 0.99 Å from the nearest site, which is one of O.", "guest's nearest atoms' distances, Å": {"O": [1.0]}, "guest's Bader charge, e": 0.57, "guest's Bader volume, Å³": 1.3, "quanta of the guest's vibrations across the path, meV": [174, 361], "relaxation volume, Å³": 4.2, "strain energy of the fixed cell, eV": 0.01, "atoms around the guest (x y z from it, Å)": "O -0.14 -0.14 -0.99; Ru -1.18 -1.18 0.67; Ru 1.29 1.29 -1.00; O 0.32 2.06 0.59; O 2.06 0.32 0.59; O -0.23 -0.23 2.18; O -2.48 0.26 0.61; O 0.26 -2.48 0.61; Ru 1.15 1.15 2.16; O -1.98 -1.98 -0.95; Ru -1.11 -1.11 -2.53; O 0.33 2.08 -2.53; O 2.08 0.33 -2.53; O -1.95 2.53 -0.95; O 2.53 -1.95 -0.95"}, "path": {"about": "These hops can be repeated without end, with any steps between forms that differ by under 0.35 Å, which are taken to have no barrier and aren't listed. Energies here are r²SCAN's with the quicker settings, which can be 0.1 eV or more off, over form A, which is the lowest. A form with no energy wasn't fully relaxed in DFT, and its shape may be a learned potential's.", "forms": {"A": {"energy, eV": 0.0, "form": "The guest lies 1.22 Å from the nearest site, which is one of O.", "guest's nearest atoms' distances, Å": {"O": [0.99]}}}, "hops": [{"from": "A", "to": "A", "in which": "the guest moves 1.68 Å", "top, eV": 0.88}]}, "run_times": ["a perfect crystal, relaxed in r²SCAN in VASP, 3 runs (2 to 6 atoms): 171 to 613 s each on 32 vCPUs (AMD EPYC).", "a perfect crystal, relaxed in PBEsol in VASP, 2 runs (2 to 6 atoms): 61 to 317 s each on 32 vCPUs (AMD EPYC).", "a perfect crystal, relaxed in RPBE in VASP, 2 runs (2 to 6 atoms): 104 to 444 s each on 32 vCPUs (AMD EPYC).", "a perfect crystal, relaxed in r²SCAN+rVV10 in VASP, 2 runs (2 to 6 atoms): 169 to 562 s each on 32 vCPUs (AMD EPYC, Intel Xeon).", "a reference gas, relaxed in r²SCAN in VASP, with its vibrations, 2 runs (2 atoms): 197 to 478 s each on 16 vCPUs (AMD EPYC).", "a reference gas, relaxed in PBEsol in VASP, with its vibrations, 2 runs (2 atoms): 195 to 297 s each on 16 vCPUs (AMD EPYC).", "a reference gas, relaxed in RPBE in VASP, with its vibrations, 2 runs (2 atoms): 90 to 297 s each on 16 vCPUs (AMD EPYC).", "a reference gas, relaxed in r²SCAN+rVV10 in VASP, with its vibrations, 2 runs (2 atoms): 550 to 1,077 s each on 16 vCPUs (AMD EPYC).", "single points in r²SCAN and r²SCAN+rVV10 in VASP, with Bader charges by critic2, and r²SCAN's levels on the fine mesh, 4 runs (144 to 145 atoms): 7,766 to 17,710 s each on 32 vCPUs (AMD EPYC, Intel Xeon).", "a PBEsol single point in VASP, on the coarse mesh, 4 runs (144 to 145 atoms): 1,091 to 2,209 s each on 16 vCPUs (AMD EPYC, Intel Xeon).", "a RPBE single point in VASP, on the coarse mesh, 4 runs (144 to 145 atoms): 1,755 to 3,188 s each on 16 vCPUs (AMD EPYC).", "a search for forms and paths with the learned potential PET-MAD-S 1.6, which only proposes structures (145 atoms): 2,466 s on 8 vCPUs (AMD EPYC).", "a search for forms and paths with the learned potential PET-OMat-S 1.0, which only proposes structures (145 atoms): 1,612 s on 8 vCPUs (AMD EPYC).", "the choice of the next runs, with any further paths from the learned potential PET-MAD-S 1.6, 3 runs: 1 to 2 s each on 4 vCPUs (AMD EPYC).", "a r²SCAN single point in VASP, to screen a proposed structure, 11 runs (145 atoms): 988 to 1,949 s each on 16 vCPUs (AMD EPYC, Intel Xeon).", "a r²SCAN relaxation in VASP, with the guest's force constants (145 atoms): 4,041 s on 32 vCPUs (AMD EPYC).", "a r²SCAN search for a saddle in VASP, with the guest's force constants and a descent to its ends, 2 runs (145 atoms): 4,830 to 7,592 s each on 32 vCPUs (AMD EPYC).", "PBEsol single points in VASP, with and without spin, 2 runs (145 atoms): 2,360 to 2,686 s each on 16 vCPUs (AMD EPYC, Intel Xeon)."]}